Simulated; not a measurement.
{"formula": "La3Ni4Zn4", "space_group": "Immm", "property": "plasma frequency and Fermi velocity", "method": {"name": "r²SCAN", "program": "The DFT code and BoltzTraP2 26.3.1", "known_error": "In our tests on 28 metals, its plasma frequencies missed the measured ones by 13% in the median and were mostly too high, most of all in the magnets Fe and FeSn, at 1.7 and 2.6 times the measured."}, "notes": ["BoltzTraP2 interpolated the bands from 1151 irreducible k-points. The sums over the Fermi surface are at 300 K, without spin–orbit coupling. The plasma frequency is Drude's, unscreened. All electrons are taken to have one mean free path λ, which isn't calculated. Correlations that make electrons heavier are left out."], "structure": {"cell": {"a": 4.025, "b": 7.252, "c": 13.829}, "sites": [["La", "2a", 0, 0, 0], ["La", "4j", 0.5, 0, 0.3731], ["Ni", "4h", 0, 0.1861, 0.5], ["Ni", "4i", 0, 0, 0.2194], ["Zn", "8l", 0, 0.3141, 0.3274]], "relaxed_in": "r²SCAN", "starting_structure": "a calculated one from the Alexandria database"}, "values": {"plasma_frequency_eV": 3.55, "rms_fermi_velocity_1e5_m_per_s": 3.97, "resistivity_times_mean_free_path_1e-16_ohm_m2": 16.3, "lowest_plasma_frequency_eV": 2.56, "highest_plasma_frequency_eV": 4.32, "resistivity_times_mean_free_path_along_best_axis_1e-16_ohm_m2": 11.5, "resistivity_times_mean_free_path_along_worst_axis_1e-16_ohm_m2": 28.9}, "ground_state": {"method": "r²SCAN", "program": "dft", "energy_above_hull_meV_per_atom": 50, "magnetic_order": "none"}, "notes_on_the_results": {"notes": ["The plasma frequency is 4.32 eV along a, 3.53 along b and 2.56 along c, with a root mean square of 3.55. On their own k-mesh, these sums have 0.56 states per eV and atom at the Fermi level.", "The resistivity times λ is 11.5 × 10⁻¹⁶ Ω m² along a, 16.1 along b and 28.9 along c, with a harmonic mean of 16.3."]}, "run_times": {"this_property": ["r²SCAN single point with band energies, 7 runs (11 atoms, 240 k-points): from 13 s (bands at 171 k-points) to 46 s (bands at 1,151 k-points) on 16 vCPUs (AMD EPYC), summing to 3.1 min.", "BoltzTraP2, band interpolation and Boltzmann transport, 4 runs (11 atoms, 7 bands): from 3 s (77 irreducible k-points) to 8 s (1,151 irreducible k-points) on 4 vCPUs (AMD EPYC), summing to 18 s.", "Together these used 51 vCPU-minutes."]}}